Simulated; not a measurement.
{"material": "amorphous SiO₂/largely crystalline HfO₂ with an oxide layer of Eu, at 3.6×10¹⁴ cations/cm²", "family": "thinner and thicker dipole layers between amorphous silica and largely crystalline hafnia", "design": {"dopant": "Eu", "codopant": null, "share": 50, "cations": 4}, "added_cations_1e14_per_cm2": {"Eu": 3.63}, "method": "Learned potentials made this structure. NEP89 quenched the two films, and PET-MAD relaxed them, and then, with every mass set to 25 u, melted the middle of the stack at 5000 K, held it at 3200 K for 4.5 ps, cooled it to 1400 K in 9 ps and then to 100 K, and relaxed it. r²SCAN in VASP at 420 eV (PAW, Γ point, dipole correction) then relaxed it for up to 12 steps, towards 0.12 eV/Å. Atoms tagged 0 stayed where the potentials put them, and those tagged 2 moved as one body. A threshold shift is the vacuum step of a blank, which is the same stack with a layer of HfO₂, less this stack's. The learned potential is poor for open 4f shells, so it melted Y in place of Eu, and only the DFT relaxation tells the two apart. There Eu is trivalent, with its 4f electrons held in the core, so their levels are left out of the gap. Our DFT code has no PAW file of Eu, Gd or Yb with 4f in the core, so VASP calculated these cells. The undoped ones are our DFT code's. The blank's layer has as many cations as this one. What HSE06 adds to the blank is taken from a blank with eight. No cell was tested for whether bonds still join the silica to the hafnia.", "check_against_measurements": "At this dose the method failed its check. With La, Al and Y, mean shifts from the blank were 0.165 V off, where predicting no shift gives 0.166, though the three came out in the measured order. From the stack with no layer, which wasn't the check's zero, they were 0.05 V off. The measured values were interpolated or scaled from other doses, and the other elements and quantities are unchecked at this one. No measured shift was compared for Eu.", "limits": "There is no silicon channel, gate metal or fixed charge, and the layer was put at the interface by hand. The potentials have no explicit long-range electrostatics. PET-MAD's energies favour large dipoles more than r²SCAN's do, so it probably exaggerates differences between layers. The slab's free faces can set its gap. The melt's height is fixed by an assumed volume for each oxide, which the added thickness mostly repeats.", "note": "This is one small glass. Its step scatters from glass to glass by 0.6 to 1.2 V, depending on the layer, so only the mean of many is a prediction. A state's shares are of its weight inside VASP's PAW spheres, and another division would give other shares.", "zero_of_the_shifts": "The blank only adds HfO₂ to HfO₂, which should shift nothing, yet its vacuum step lies 0.21 ± 0.05 V from that of the stack with no layer, for an unknown cause. So the zero of these shifts is unsure by about that much, and those from the blank were mostly more negative than the measured ones.", "threshold_shift_of_all_cells_V": {"mean": -0.26, "standard_error": 0.078, "cells": 127, "mean_from_the_stack_with_no_layer": -0.049}, "r2SCAN": {"vacuum_step_hafnia_less_silica_eV": -1.302, "slab_gap_eV": 4.18, "highest_filled_state_shares": {"Si": 0.01, "O": 0.95, "Hf": 0.0, "Eu": 0.04}, "lowest_empty_state_shares": {"Si": 0.0, "O": 0.13, "Hf": 0.87, "Eu": 0.0}, "threshold_shift_V": 0.07, "largest_force_left_eV_per_angstrom": 0.819, "dopants": {"Eu": {"effective_coordination_number": 5.07, "oxygen_bond_angstrom": 2.27, "share_of_its_oxygens_on_Si": 0.44, "share_of_its_oxygens_on_Hf": 0.62}}, "Si_O_Si_bridges": 43, "oxygens_on_one_Si": 11, "O_O_bonds": 0}, "structure_from_the_learned_potentials": {"cell_angstrom": [10.5, 10.5, 28.0], "elements": "Si Si O O Si O Si O Si Si O O O O O O Si O O Si O O Si O O O O O Si O O O O Si O O Si Si O O Si O Si Si O O Si Si O O O O O O Si O O O O O O O Si O O Si O Si Si O O Si O O O Hf Hf O Hf Hf O Hf Hf O O O O O O Hf O O O O O O O O O Hf Hf O O O Hf Hf O O O Hf O O O O Hf O Hf O O Hf Hf O Hf Hf Hf Hf O O O O O Hf O Hf O O O O O Hf O O O Hf O O Eu O Eu O O Eu Eu O", "tags": "1010111100011110001000011011000000011001111000111010100111000110000100011122122211121221221112212221211211121222212111221211212111222211212111221111111111", "positions_angstrom": [[0.781, 3.974, 11.936], [3.743, 7.962, 6.182], [7.91, 5.498, 12.563], [6.683, 7.696, 8.077], [8.552, 9.83, 11.408], [1.173, 7.726, 9.541], [4.414, 10.099, 9.92], [2.721, 5.634, 9.222], [7.82, 4.75, 7.235], [2.595, 2.684, 7.512], [5.491, 1.182, 6.348], [1.655, 0.099, 12.825], [4.706, 4.806, 17.026], [4.794, 3.744, 12.996], [5.383, 0.519, 10.845], [7.615, 5.301, 8.754], [2.109, 6.927, 8.492], [10.08, 1.79, 8.348], [6.316, 6.584, 10.542], [6.416, 6.373, 8.962], [4.412, 10.348, 8.311], [3.906, 3.559, 7.831], [4.159, 0.345, 6.774], [8.042, 0.449, 10.4], [2.922, 10.2, 10.53], [9.396, 4.462, 7.072], [6.996, 2.618, 11.311], [3.156, 2.022, 11.713], [6.806, 7.455, 6.466], [1.114, 6.364, 7.36], [6.284, 1.548, 8.845], [2.072, 2.208, 8.948], [2.573, 7.153, 5.33], [4.028, 4.717, 8.952], [5.128, 5.672, 8.299], [0.314, 3.559, 10.386], [10.053, 7.887, 9.606], [6.64, 1.864, 7.28], [7.368, 5.939, 6.21], [2.356, 4.405, 12.019], [4.536, 4.315, 15.412], [0.038, 5.344, 12.283], [2.164, 0.797, 11.458], [9.496, 8.738, 6.537], [3.752, 9.564, 5.882], [1.523, 3.654, 6.838], [3.729, 3.552, 11.819], [0.575, 2.186, 9.57], [4.377, 4.025, 10.375], [0.493, 5.216, 5.142], [5.244, 7.692, 12.711], [6.892, 3.44, 7.002], [0.398, 2.831, 12.99], [9.544, 8.254, 8.099], [1.056, 6.641, 5.768], [9.313, 6.746, 10.495], [9.908, 9.123, 10.704], [0.734, 1.052, 10.701], [3.296, 7.754, 7.747], [2.926, 1.389, 6.621], [8.011, 1.134, 6.882], [3.53, 3.044, 15.524], [9.219, 6.232, 12.093], [10.473, 7.84, 5.585], [5.292, 7.533, 5.85], [9.605, 1.288, 6.854], [10.063, 10.273, 6.472], [6.691, 1.388, 10.393], [0.107, 3.94, 6.134], [7.954, 8.522, 5.995], [10.096, 2.412, 5.746], [5.971, 7.959, 11.314], [0.197, 2.133, 19.159], [0.731, 9.305, 19.14], [1.823, 4.054, 21.041], [8.543, 0.553, 22.423], [7.147, 9.503, 17.459], [4.542, 7.558, 20.847], [3.296, 0.555, 22.432], [5.957, 2.304, 21.322], [6.137, 7.677, 17.3], [3.65, 7.324, 13.745], [2.017, 9.457, 16.199], [9.794, 4.057, 20.836], [1.023, 0.825, 15.914], [9.793, 0.556, 20.84], [4.592, 2.308, 22.799], [5.441, 9.424, 19.129], [4.542, 0.558, 20.844], [0.71, 5.805, 21.322], [0.549, 9.088, 14.643], [8.33, 9.414, 18.998], [3.956, 5.664, 14.744], [9.791, 7.556, 20.837], [1.822, 7.557, 21.042], [9.555, 7.487, 13.174], [9.84, 2.307, 22.797], [7.4, 9.306, 22.846], [7.4, 5.801, 22.851], [0.627, 8.873, 12.684], [5.957, 9.305, 21.324], [0.791, 3.678, 16.998], [8.711, 0.803, 17.267], [2.15, 2.305, 22.858], [1.386, 7.408, 18.587], [9.795, 0.229, 18.799], [5.756, 5.769, 19.183], [2.151, 9.306, 22.857], [8.709, 6.175, 16.062], [3.295, 7.555, 22.434], [7.072, 0.555, 21.031], [4.542, 4.062, 20.847], [1.822, 0.555, 21.044], [3.032, 8.307, 17.779], [0.71, 2.304, 21.326], [5.624, 2.474, 19.165], [9.521, 7.742, 15.318], [8.256, 3.895, 17.785], [9.842, 9.301, 22.797], [8.546, 7.551, 22.423], [10.094, 3.957, 18.519], [7.399, 2.302, 22.845], [4.569, 0.847, 18.634], [4.672, 7.532, 18.689], [0.709, 9.304, 21.325], [2.17, 2.282, 16.73], [7.072, 4.055, 21.032], [3.076, 6.063, 18.958], [0.619, 7.868, 16.803], [8.203, 9.019, 15.848], [7.069, 7.553, 21.039], [3.295, 4.055, 22.433], [9.841, 5.802, 22.794], [8.545, 4.052, 22.421], [5.941, 0.618, 17.137], [8.206, 2.249, 14.543], [4.592, 5.806, 22.808], [3.074, 0.41, 17.31], [2.149, 5.806, 22.853], [4.137, 4.321, 18.868], [2.071, 7.579, 12.643], [0.402, 5.735, 19.138], [4.594, 9.307, 22.803], [5.955, 5.802, 21.33], [3.374, 8.779, 15.016], [6.176, 4.026, 15.325], [7.001, 3.661, 13.132], [9.275, 10.255, 12.777], [6.951, 5.589, 17.072], [3.144, 2.62, 18.501], [4.949, 8.612, 10.236], [10.111, 1.27, 14.138], [7.348, 2.276, 16.48], [7.357, 8.758, 11.594]]}, "structure_after_r2SCAN": {"cell_angstrom": [10.5, 10.5, 28.0], "elements": "Si Si O O Si O Si O Si Si O O O O O O Si O O Si O O Si O O O O O Si O O O O Si O O Si Si O O Si O Si Si O O Si Si O O O O O O Si O O O O O O O Si O O Si O Si Si O O Si O O O Hf Hf O Hf Hf O Hf Hf O O O O O O Hf O O O O O O O O O Hf Hf O O O Hf Hf O O O Hf O O O O Hf O Hf O O Hf Hf O Hf Hf Hf Hf O O O O O Hf O Hf O O O O O Hf O O O Hf O O Eu O Eu O O Eu Eu O", "tags": "1010111100011110001000011011000000011001111000111010100111000110000100011122122211121221221112212221211211121222212111221211212111222211212111221111111111", "positions_angstrom": [[0.536, 3.778, 12.074], [3.743, 7.962, 6.182], [7.806, 5.95, 12.596], [6.683, 7.696, 8.077], [8.517, 9.882, 11.296], [1.207, 7.783, 9.514], [4.486, 10.045, 9.891], [2.701, 5.617, 9.198], [7.82, 4.75, 7.235], [2.595, 2.684, 7.512], [5.491, 1.182, 6.348], [1.944, 0.119, 12.826], [4.422, 4.855, 16.618], [4.5, 3.927, 13.046], [5.45, 0.449, 10.843], [7.615, 5.301, 8.754], [2.109, 6.927, 8.492], [10.08, 1.79, 8.348], [6.316, 6.543, 10.546], [6.416, 6.373, 8.962], [4.412, 10.348, 8.311], [3.906, 3.559, 7.831], [4.159, 0.345, 6.774], [8.067, 0.584, 10.371], [3.008, 10.165, 10.494], [9.396, 4.462, 7.072], [6.834, 2.746, 11.208], [3.243, 2.059, 11.578], [6.806, 7.455, 6.466], [1.114, 6.364, 7.36], [6.284, 1.548, 8.845], [2.072, 2.208, 8.948], [2.573, 7.153, 5.33], [4.028, 4.717, 8.952], [5.128, 5.672, 8.299], [0.126, 3.347, 10.516], [10.092, 7.907, 9.586], [6.64, 1.864, 7.28], [7.368, 5.939, 6.21], [2.097, 4.292, 12.005], [4.227, 4.491, 14.854], [-0.282, 5.124, 12.384], [2.314, 0.78, 11.42], [9.496, 8.738, 6.537], [3.752, 9.564, 5.882], [1.523, 3.654, 6.838], [3.542, 3.622, 11.779], [0.573, 2.095, 9.597], [4.318, 4.132, 10.431], [0.493, 5.216, 5.142], [5.24, 7.778, 12.69], [6.892, 3.44, 7.002], [0.212, 2.658, 13.184], [9.544, 8.254, 8.099], [1.056, 6.641, 5.768], [9.422, 6.753, 10.499], [9.877, 9.19, 10.61], [0.834, 0.92, 10.693], [3.296, 7.754, 7.747], [2.926, 1.389, 6.621], [8.011, 1.134, 6.882], [3.147, 3.279, 15.152], [9.238, 6.352, 12.107], [10.473, 7.84, 5.585], [5.292, 7.533, 5.85], [9.605, 1.288, 6.854], [10.063, 10.273, 6.472], [6.666, 1.435, 10.385], [0.107, 3.94, 6.134], [7.954, 8.522, 5.995], [10.096, 2.412, 5.746], [5.99, 7.938, 11.296], [-0.199, 2.53, 18.772], [0.38, 9.636, 18.761], [1.398, 4.394, 20.615], [8.117, 0.893, 21.997], [6.913, 9.82, 17.017], [4.116, 7.899, 20.421], [2.871, 0.895, 22.006], [5.532, 2.645, 20.896], [5.813, 8.059, 16.889], [3.49, 7.619, 13.562], [1.809, 9.743, 16.035], [9.368, 4.397, 20.41], [0.497, 0.974, 16.272], [9.367, 0.896, 20.414], [4.167, 2.649, 22.373], [5.162, 9.75, 18.778], [4.116, 0.899, 20.418], [0.284, 6.145, 20.896], [0.356, 9.522, 14.515], [8.117, 9.81, 18.498], [3.565, 5.94, 14.499], [9.365, 7.896, 20.411], [1.397, 7.897, 20.616], [9.725, 7.6, 13.097], [9.415, 2.648, 22.371], [6.975, 9.646, 22.42], [6.974, 6.141, 22.425], [0.59, 9.197, 12.565], [5.531, 9.645, 20.898], [0.434, 4.003, 16.638], [8.325, 1.177, 16.77], [1.724, 2.646, 22.432], [1.106, 7.726, 18.331], [9.59, 0.641, 18.231], [5.371, 6.106, 18.765], [1.725, 9.646, 22.431], [8.582, 6.511, 15.962], [2.869, 7.896, 22.008], [6.646, 0.895, 20.605], [4.117, 4.403, 20.421], [1.396, 0.896, 20.618], [2.727, 8.822, 17.672], [0.284, 2.645, 20.9], [5.25, 2.761, 18.721], [9.431, 7.985, 15.127], [7.864, 4.255, 17.531], [9.416, 9.642, 22.371], [8.12, 7.892, 21.997], [9.714, 4.354, 18.131], [6.973, 2.643, 22.42], [4.216, 1.108, 18.233], [4.381, 7.893, 18.306], [0.283, 9.645, 20.899], [1.798, 2.602, 16.424], [6.647, 4.395, 20.606], [2.761, 6.407, 18.436], [0.486, 8.066, 16.497], [8.085, 9.355, 15.452], [6.643, 7.893, 20.613], [2.869, 4.395, 22.007], [9.415, 6.143, 22.368], [8.12, 4.393, 21.996], [5.574, 0.851, 16.797], [7.702, 2.48, 14.34], [4.166, 6.146, 22.382], [2.859, 0.798, 16.803], [1.723, 6.146, 22.427], [3.786, 4.647, 18.425], [1.92, 7.779, 12.46], [0.066, 6.083, 18.763], [4.168, 9.648, 22.377], [5.529, 6.143, 20.904], [3.172, 8.941, 14.934], [5.927, 4.471, 14.931], [6.881, 4.002, 12.922], [9.186, 10.324, 12.679], [6.596, 5.94, 16.612], [2.749, 2.947, 18.115], [4.994, 8.551, 10.166], [9.461, 1.254, 14.433], [6.762, 2.668, 16.314], [7.366, 8.783, 11.46]]}, "run_times": ["melt and quench of 2 cells with the learned potential PET-MAD, 64 runs (154 atoms): 1,886 to 5,614 s each on 4 vCPUs (AMD EPYC, Intel Xeon).", "r²SCAN relaxation in VASP, 127 runs (154 atoms): 874 to 3,984 s each on 16 vCPUs (AMD EPYC, Intel Xeon).", "HSE06 single point in VASP, 4 runs (154 atoms): 1,485 to 1,872 s each on 16 vCPUs (AMD EPYC, Intel Xeon)."]}